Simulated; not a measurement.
{"formula": "Sr5Ga2", "space_group": "C2/c", "property": "electric field gradients and quadrupole couplings", "method": {"name": "r²SCAN", "program": "dft", "known_error": "These runs use the DFT code's usual PAW data, as the ground state did."}, "notes": ["The gradients are for atoms at rest. Vzz is the tensor's principal value of largest size. A coupling is the size of eQVzz/h, for the isotope's tabulated quadrupole moment Q (Stone, IAEA, INDC(NDS)-0833, 2021). A site's number counts its element's sites in the structure's order.", "The gradients are those of the magnetic state, whose order, uneven filling of the orbitals or slight distortion can give a site a gradient or an asymmetry that the structure's symmetry forbids. Where it makes a site's atoms differ, the largest is given. An NQR line leaves out the hyperfine field of that order, which would split it."], "caution": "Some of these results are doubtful; see the notes after them.", "values": {"sites": {"Sr1": {"Vzz_1e21_V_per_m2": 1.81, "asymmetry": 0.96, "isotope": "87Sr", "quadrupole_coupling_size_MHz": 13.4, "highest_NQR_line_MHz": 2.06}, "Sr2": {"Vzz_1e21_V_per_m2": -5.08, "asymmetry": 0.96, "isotope": "87Sr", "quadrupole_coupling_size_MHz": 37.5, "highest_NQR_line_MHz": 5.76}, "Sr3": {"Vzz_1e21_V_per_m2": 5.73, "asymmetry": 0.54, "isotope": "87Sr", "quadrupole_coupling_size_MHz": 42.3, "highest_NQR_line_MHz": 6.87}, "Ga": {"Vzz_1e21_V_per_m2": -4.58, "asymmetry": 0.54, "Vzz_axis": "at 82° to its shortest bond (to Sr)", "isotope": "69Ga", "quadrupole_coupling_size_MHz": 18.9, "highest_NQR_line_MHz": 9.91}}}, "structure": {"cell": {"a": 18.351, "b": 7.512, "c": 8.342, "beta": 98.73}, "sites": [["Sr", "4e", 0, 0.069, 0.25], ["Sr", "8f", 0.0874, 0.385, 0.9233], ["Sr", "8f", 0.2182, 0.0728, 0.3203], ["Ga", "8f", 0.1096, 0.2161, 0.5743]], "relaxed_in": "r²SCAN", "starting_structure": "a calculated one from the Alexandria database"}, "ground_state": {"method": "r²SCAN", "program": "dft", "energy_above_hull_meV_per_atom": null, "magnetic_order": "ferrimagnetic"}, "notes_on_the_results": {"notes": ["At Sr1, Sr2 and Sr3, a coarser mesh of k-points may change the gradient by up to a quarter, or by 0.04 × 10²¹ V/m² where it is small.", "Where the asymmetry is near 1, Vzz's sign and axis say little.", "The remaining notes are on the crystal's structure and ground state.", "Learned potentials relaxed some other structures of this formula and put them higher, and DFT didn't calculate them, so one may still be lower.", "DFT often gives a metal weak moments that the real one lacks, so this one's may not be real.", "We don't give the energy above the hull, which is in doubt."]}, "run_times": {"this_property": ["r²SCAN single point with electric field gradients (14 atoms, 360 k-points, spin-polarised): 3.2 min on 16 vCPUs (Intel Xeon).", "r²SCAN single point with electric field gradients on a coarser k-mesh as a check (14 atoms, 162 k-points, spin-polarised): 99 s on 16 vCPUs (Intel Xeon).", "Together these used 77 vCPU-minutes."]}}